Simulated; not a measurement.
{"series": "The size of Mo on a site of Ti in metals", "what_changes": "the host", "about": "These values are gathered from the members' own records, and the series may have further members that aren't given here. A pair of members is compared in the methods that have both. The methods disagree on it if two put it in opposite orders, each by more than any stated margin, and it's otherwise too close to tell if one is within that margin. Signs are counted likewise. A percentage is null where the mean size is within the margin. Agreement between methods doesn't show that they're right.", "quantities": [{"quantity": "the relaxation volume, in Å³", "methods_and_checks": ["Plane-wave PAW DFT, from supercells' stresses, with each method on its own lattice. On about 4×4×4 k-points the main method (PBEsol, or RPBE in Fe, Co and Ni) missed 63 measured volumes of solutes and vacancies in elemental metals by just over 25% of their mean size on average, with every clear sign right, which narrowly fails a mark that was set beforehand. It was worst in iron and for both vacancies that were checked, whose contractions came out about twice the measured ones. No compound was checked. The series' departures from straight lines depend on the k-mesh, and are unsure."], "members": [{"member": "C54 TiSi2", "PBEsol": -2.6, "r²SCAN": -2.9, "RPBE": -3.1}, {"member": "rock-salt TiN", "PBEsol": 1.0, "r²SCAN": 1.1, "RPBE": 0.9}], "agreement": {"margin": 0.7, "all methods": {"on_each_member's_sign": {"agree": 2, "disagree": 0}, "on_each_pair's_order": {"agree": 1, "disagree": 0}}, "r²SCAN against PBEsol": {"on_each_member's_sign": {"agree": 2, "disagree": 0}, "on_each_pair's_order": {"agree": 1, "disagree": 0}, "mean_difference": -0.1, "mean_absolute_difference_as_percent_of_the_mean_size": 11.1, "mean_absolute_difference_in_changes_between_members_as_percent_of_their_mean_size": 11.1}, "RPBE against PBEsol": {"on_each_member's_sign": {"agree": 2, "disagree": 0}, "on_each_pair's_order": {"agree": 1, "disagree": 0}, "mean_difference": -0.3, "mean_absolute_difference_as_percent_of_the_mean_size": 16.7, "mean_absolute_difference_in_changes_between_members_as_percent_of_their_mean_size": 11.1}}}]}